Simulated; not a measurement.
{"formula": "SrCa11", "space_group": "P4/mmm", "property": "electric field gradients and quadrupole couplings", "method": {"name": "r²SCAN", "program": "dft", "known_error": "In our tests on 74 crystals, 83 quadrupole couplings of various elements lay typically 10% from the measured ones, and within 25% four times in five, though small ones can be far off."}, "notes": ["The gradients are for atoms at rest. Vzz is the tensor's principal value of largest size. A coupling is the size of eQVzz/h, for the isotope's tabulated quadrupole moment Q (Stone, IAEA, INDC(NDS)-0833, 2021). A site's number counts its element's sites in the structure's order."], "caution": "Some of these results are doubtful; see the notes after them.", "values": {"sites": {"Sr": {"Vzz_1e21_V_per_m2": 0.22, "asymmetry": 0.0, "isotope": "87Sr", "quadrupole_coupling_size_MHz": 1.66, "highest_NQR_line_MHz": 0.276}, "Ca1": {"Vzz_1e21_V_per_m2": -0.44, "asymmetry": 0.0, "Vzz_axis": "along c", "isotope": "43Ca", "quadrupole_coupling_size_MHz": 0.436, "highest_NQR_line_MHz": 0.093}, "Ca2": {"Vzz_1e21_V_per_m2": -0.04}, "Ca3": {"Vzz_1e21_V_per_m2": -0.06, "asymmetry": 0.0, "Vzz_axis": "along c", "isotope": "43Ca", "quadrupole_coupling_size_MHz": 0.059, "highest_NQR_line_MHz": 0.013}, "Ca4": {"Vzz_1e21_V_per_m2": 0.11, "asymmetry": 0.0, "Vzz_axis": "along c", "isotope": "43Ca", "quadrupole_coupling_size_MHz": 0.105, "highest_NQR_line_MHz": 0.022}, "Ca5": {"Vzz_1e21_V_per_m2": -0.03}}}, "structure": {"cell": {"a": 5.615, "c": 16.821}, "sites": [["Sr", "1a", 0, 0, 0], ["Ca", "1c", 0.5, 0.5, 0], ["Ca", "2e", 0, 0.5, 0.5], ["Ca", "2g", 0, 0, 0.3362], ["Ca", "2h", 0.5, 0.5, 0.3368], ["Ca", "4i", 0, 0.5, 0.1727]], "relaxed_in": "r²SCAN", "starting_structure": "a guess, made by putting other elements into another crystal's structure, and relaxing or resizing it with learned potentials"}, "ground_state": {"method": "r²SCAN", "program": "dft", "energy_above_hull_meV_per_atom": 7, "magnetic_order": "none"}, "notes_on_the_results": {"notes": ["At Ca2, a coarser mesh of k-points changes the gradient by 21%.", "At Ca3, a coarser mesh of k-points changes the gradient by 17%.", "At Ca5, a coarser mesh of k-points changes the gradient by 34%.", "At Sr, a coarser mesh of k-points may change the gradient by up to a quarter, or by 0.04 × 10²¹ V/m² where it is small.", "At Ca2 the asymmetry comes out as 0.33, with Vzz at right angles to c, and 43Ca's coupling and highest NQR line as 0.035 and 0.007 MHz. Only Vzz is given as a value, and it shows only that the gradient is near zero, since in a metal so small a one may be mostly the k-mesh's noise.", "At Ca5 the asymmetry comes out as 0.20, with Vzz at right angles to c, and 43Ca's coupling and highest NQR line as 0.03 and 0.006 MHz. Only Vzz is given as a value, and it shows only that the gradient is near zero, since in a metal so small a one may be mostly the k-mesh's noise.", "The remaining notes are on the crystal's structure and ground state.", "Learned potentials relaxed some other structures of this formula and put them higher, and DFT didn't calculate them, so one may still be lower."]}, "run_times": {"this_property": ["r²SCAN single point with electric field gradients (12 atoms, 384 k-points): 11 s on 16 vCPUs (AMD EPYC).", "r²SCAN single point with electric field gradients (12 atoms, 243 k-points): 20 s on 4 vCPUs (AMD EPYC).", "Together these used 4.3 vCPU-minutes."]}}